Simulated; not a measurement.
{"formula": "Ca3InP3", "space_group": "Pnma", "property": "point defect", "of": {"defect": "In vacancy"}, "method": {"name": "r²SCAN supercell at one k-point, searched from several starting structures in PBEsol, corrected for its size, and set against HSE06's band edges", "program": "VASP 6.6.1, with our DFT code for the band edges and the permittivity, and pydefect 0.10.1 for the correction", "known_error": "This sort of defect wasn't checked systematically, but donors' levels deeper than 0.1 eV were 0.4 eV from measured ones on average, and anion vacancies' 0.6 eV, and localised holes were up to 0.8 eV too deep; formation energies were 0.5 eV off for Schottky and Frenkel pairs, nearly all in halides, and a like calculation of neutral oxygen vacancies was 0.8 eV off."}, "notes": ["Charges from +3 to −3 were calculated, in a supercell of 84 atoms whose images lie 12.1 Å apart. There, at one mean-value k-point, away from Γ, VASP relaxed 52 defect structures with PBEsol, and then, with r²SCAN, the best at each charge that the defect held. A relaxation stops, often at its first step in the second functional, once it is predicted to gain under 4 meV more in the first or 8 meV in the second, and that gain is counted. One that runs out of steps may have up to 50 meV left. The size correction (after Kumagai and Oba) uses a static permittivity of 16 to 22 by axis.", "The remaining notes are on the crystal's structure and ground state.", "The gap in r²SCAN is typically 20 to 30% too narrow, by our tests."], "caution": "Some of these results are doubtful; see the notes after them.", "structure": {"cell": {"a": 12.064, "b": 4.145, "c": 13.512}, "sites": [["Ca", "4c", 0.0665, 0.25, 0.1016], ["Ca", "4c", 0.2698, 0.25, 0.2896], ["Ca", "4c", 0.3471, 0.25, 0.0053], ["In", "4c", 0.0508, 0.25, 0.7], ["P", "4c", 0.0511, 0.25, 0.367], ["P", "4c", 0.1028, 0.25, 0.8865], ["P", "4c", 0.2526, 0.25, 0.6287]], "relaxed_in": "r²SCAN", "starting_structure": "a calculated one from the Materials Project"}, "values": {"host_band_gap_eV": 1.68, "stable_charges": [3, 1, -2, -3], "further_charges_may_be_stable": true, "transition_levels": [{"charges": "+3/+1", "above_valence_band_eV": 0.28, "below_conduction_band_eV": 1.39}, {"charges": "+1/-2", "above_valence_band_eV": 0.65, "below_conduction_band_eV": 1.03}, {"charges": "-2/-3", "above_valence_band_eV": 0.69, "below_conduction_band_eV": 0.99, "kind": "hole localised at the defect"}], "formation_energy_with_fermi_level_at_valence_band_top_eV": {"+3": 1.28, "+1": 1.85, "0": 2.88, "-1": 3.56, "-2": 3.79, "-3": 4.47}, "formation_energy_with_fermi_level_in_mid_gap_eV": 1.96, "growth_for_these_energies": {"favours_the_defect": "most", "chemical_potentials_from_elements_at_0_K_eV": {"In": -0.45}, "in_equilibrium_with": ["solid CaP from the Materials Project"]}, "opposite_growth": {"chemical_potentials_from_elements_at_0_K_eV": {"In": -0.07}, "in_equilibrium_with": ["solid CaIn₂P₂ from the Materials Project", "solid CaIn₂ from the Materials Project"], "adds_to_formation_energy_eV": 0.38}, "unpaired_electrons": {"+3": 0, "+1": 0, "-2": 1, "-3": 0}}, "ground_state": {"method": "r²SCAN", "program": "our DFT code", "energy_above_hull_meV_per_atom": 0, "magnetic_order": "none"}, "notes_on_the_results": {"notes": ["Aligned by the mean electrostatic potential, HSE06's valence-band top lies 0.25 eV below r²SCAN's, and its conduction-band bottom 0.11 eV above r²SCAN's, whose gap is 1.31 eV with the supercell's settings. Unless it is said below, a deep level stays put while those edges move, so its depth changes by that edge's shift.", "The level (+3/+1) takes more than one electron at once, and there the charge +2 lies at most 0.28 eV higher (which is what a free hole adds to the charge of +1), so the size of any negative U isn't known. The level (+1/−2) takes more than one electron at once (negative U), and there the charge 0 lies 0.39 eV higher and −1 lies 0.42 eV higher. At the level (−2/−3) the hole is localised on a single P (one with 6 Ca neighbours). Its energy is taken from the orbital that it empties, in the distorted cell with that orbital filled, since r²SCAN would spread it out, and moves with the valence-band top from r²SCAN to HSE06. In our tests holes that spread this far over their neighbours came out 0.2 to 0.3 eV too deep in a cell of the usual size.", "At a charge of −3, its 4 nearest P (at first 2.57 to 2.62 Å away) move by up to 0.3 Å outwards. At a charge of +1, one P atom nearby moves 2.8 Å, into the empty site, and then has 3 P at 2.24 to 2.30 Å. At a charge of +3, one P atom nearby moves 2.5 Å, into the empty site, and then has 3 P at 2.24 to 2.26 Å. At a charge of −2 the defect has the localised hole. 44% of its orbital is on one P, with 16% in all on two more P nearby. The first P's 6 bonds to Ca, of 2.79 to 2.95 Å, lengthen by between 0.05 and 0.11 Å.", "At a charge of −1 it or the atoms near it can rearrange, but the best such structure that was found misses being stable by 0.42 eV where it comes nearest: its 4 nearest P (at first 2.57 to 2.62 Å away) move by up to 0.1 Å outwards and 0.6 Å inwards, and two P have formed a bond of 2.39 Å.", "The following capture's numbers are only for information, and aren't settled, since the carrier is loosely trapped, and in GaN such a one's emission came out 0.8 eV too low. At a charge of −2 the defect can capture an electron from the conduction-band bottom, which frees 0.99 eV. The atoms then move, by 1.7 amu^½ Å in mass-weighted distance, and give 0.27 eV to phonons, so the emission peaks at 0.72 eV. Of that relaxation, 0.10 eV is the correction for the cell's size, mostly for the ions' polarisation beyond it. The motion and its forces are only those within the cell. By the forces that set off that motion, the phonons' mean energy is 29 meV, and so the Huang–Rhys factor is 9.3. That makes the band 0.21 eV wide at half its height in the cold, and 0.29 eV at 300 K. The two states' parabolas cross 0.48 eV up, which is the classical barrier to capture without light. Any error in HSE06's gap passes into these energies.", "At a charge of −1 or above, the vacancy's holes can bond the anions around it in many ways. So further starting structures brought those anions together, or moved one towards the empty site. The most promising new structures, if any, were also relaxed in r²SCAN, and count where it finds them clearly lower. A still lower one isn't ruled out. That near the valence-band top, and at so high a charge, (+3/+1) may not lie in the gap at all, given the error of the correction for the cell's size.", "With the Fermi level less than 0.18 eV below the conduction-band bottom its energy is below zero, so it would form until it had pushed the Fermi level back.", "At a charge of +1 and +3 it has in effect become P on In's site beside a vacancy of P. No barrier to that change was calculated, so a plain vacancy may persist, with other levels. Only the nearest neighbours are listed, so longer bonds may be left out."]}, "run_times": {"this_property": ["Our DFT code, r²SCAN single point (28 atoms, 20 k-points): 23 s on 4 vCPUs (Intel Xeon 6975P-C).", "Our DFT code, HSE06 single point with band energies (28 atoms, 12 k-points, bands at 1 k-point): 2.0 min on 32 vCPUs (Intel Xeon).", "Our DFT code, r²SCAN single point with band energies (28 atoms, 32 k-points, bands at 4 k-points): 13 s on 16 vCPUs (Intel Xeon).", "Our DFT code, r²SCAN DFPT Γ-point phonons, permittivity and Born charges with their ground state (28 atoms, 40 k-points, 176-point k-mesh for the density and further k-points of its own for the field's response): 7.5 min on 16 vCPUs (AMD EPYC).", "pydefect, finite-size charge corrections, 67 runs: 1 to 8 s each on 4 vCPUs, summing to 2.8 min.", "Its runs, timed or not, include those on the perfect crystal, and any on an element, but not those behind its hull of competing phases."]}}